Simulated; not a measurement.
{"formula": "Rb2Sr(SeO3)2", "space_group": "R-3m", "property": "spin–orbit splittings at the band edges", "method": {"name": "r²SCAN with spin–orbit coupling", "program": "dft", "known_error": "In our tests on 11 semiconductors with no atom heavier than tellurium, r²SCAN's split-off energies were typically 5% under the measured ones (in Carrier and Wei, arXiv:cond-mat/0403409), while its gaps are usually too narrow, and its spin splittings have had only one test against measurement (Sakano et al., arXiv:1205.3005)."}, "notes": ["The bands, and so the gap, were made self-consistent with spin–orbit coupling, with no atom moved.", "The crystal has an inversion, which with time reversal keeps every level twofold, so no band's spins are split.", "Coordinates of k are in the reciprocal axes of the conventional cell.", "The remaining notes are on the crystal's structure and ground state.", "The gap in r²SCAN is typically 20 to 30% too narrow, by our tests."], "structure": {"cell": {"a": 5.963, "c": 20.202}, "sites": [["Rb", "6c", 0, 0, 0.1977], ["Sr", "3a", 0, 0, 0], ["Se", "6c", 0, 0, 0.3808], ["O", "18h", 0.1499, 0.8501, 0.585]], "relaxed_in": "r²SCAN", "starting_structure": "a calculated one, made by putting other elements into a structure from the Materials Project or the Crystallography Open Database and relaxing it with the learned potential PET-OMat"}, "values": {"r²SCAN_gap_without_the_coupling_eV": 4.78, "r²SCAN_gap_with_the_coupling_eV": 4.78, "valence_top_at": "zone-boundary point k = (0, 0.5, 1)", "conduction_bottom_at": "near k = (0.29, 0.29, 0)", "valence_spin_splitting_meV": 0, "valence_spin_splitting_coefficient_α_eV_Å": 0, "conduction_spin_splitting_meV": 0, "conduction_spin_splitting_coefficient_α_eV_Å": 0}, "ground_state": {"method": "r²SCAN", "program": "dft", "energy_above_hull_meV_per_atom": 8, "magnetic_order": "none"}, "notes_on_the_results": {"notes": ["Without the coupling, neither edge is a threefold level that lies clear of the other bands, so no split-off energy is given."]}, "run_times": {"this_property": ["r²SCAN+SOC single point with band energies (11 atoms, 4×4×4 k-mesh, with a search for the band edges over many further k-points): 7 s on 16 vCPUs (Intel Xeon)."]}}